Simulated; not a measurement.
{"formula": "Pd7Al2Si2", "space_group": "Imm2", "property": "relaxed structure and formation energy", "method": {"name": "r²SCAN", "program": "dft", "known_error": "On alloys and other crystals with few anions or none in our tests, it missed measured formation enthalpies by 0.05 eV per atom and volumes by 1.5% on average. Its competing phases and elements may have used any of our builds. Put on one zero, their energies agreed within 0.13 meV per atom in nine of ten, but about one magnetic run in fifty ended in another state."}, "notes": ["A learned potential took the relaxation's first steps, and DFT finished it. No distortion of lower symmetry was looked for, except any that an order of spins or orbitals brings, so the crystal may be unstable against one.", "The hull is built from a list of measured and predicted phases of these elements, in the same method. Most of those were relaxed by a learned potential and then loosely by DFT, which in a few left the potential's cell as it was.", "In our tests the cohesive energies of 22 transition metals missed by 0.4 eV per atom on average, and a compound carries its elements' errors in proportion.", "The states at the Fermi level are averaged over about 0.1 eV.", "A label such as Pd1 counts that element's sites, in the structure's order.", "The formation energy is relative to fcc Pd (ferromagnetic in r²SCAN, unlike the real metal; the moments lower that metal by about 10 meV per Pd atom), fcc Al and diamond Si.", "Our list of phases has no other structure of this formula, so none was compared."], "values": {"formation_energy_eV_per_atom": -0.704, "energy_above_hull_meV_per_atom": 65, "cohesive_energy_eV_per_atom": 4.81, "band_gap_eV": 0.0, "states_at_fermi_level_per_eV_per_atom": 0.22, "unenhanced_sommerfeld_coefficient_mJ_per_K2_per_mol_of_atoms": 0.51, "density_g_per_cm3": 8.86, "volume_Å3_per_atom": 14.57, "magnetic_order": "none", "dimensions_of_bonding": 3, "is_polar": true, "nearest_neighbours_Å": {"Pd–Si": 2.36, "Pd–Al": 2.44}, "neighbours": {"Pd1": "3 Si (1 at 2.45 and 2 at 2.60 Å), 2 Al at 2.71 Å and 6 Pd (4 at 2.89 and 2 at 3.08 Å)", "Pd2": "3 Si (1 at 2.44 and 2 at 2.53 Å), 2 Al at 2.67 Å and 7 Pd at 2.73 to 3.08 Å", "Pd3": "1 Si at 2.36 Å, 3 Al (2 at 2.44 and 1 at 2.47 Å) and 8 Pd at 2.85 to 2.99 Å [distorted cuboctahedron]", "Pd4": "2 Si at 2.47 Å, 3 Al (2 at 2.62 and 1 at 2.70 Å) and 5 Pd (2 at 2.91, 1 at 2.98 and 2 at 2.99 Å)", "Al": "9 Pd at 2.44 to 2.71 Å", "Si1": "7 Pd (2 at 2.44, 1 at 2.45 and 4 at 2.47 Å)", "Si2": "8 Pd (2 at 2.36, 4 at 2.53 and 2 at 2.60 Å)"}, "shortest_distances_of_other_pairs_Å": {"Al–Si": 3.09, "Si–Si": 3.54, "Al–Al": 3.79}, "lowest_mixture_of_other_formulas": [{"formula": "Pd8AlSi3", "space_group": "Pm", "share_of_atoms": 0.727, "formation_energy_eV_per_atom": -0.722, "structure_is_from": "our own calculations"}, {"formula": "PdAl", "space_group": "P2_13", "share_of_atoms": 0.151, "formation_energy_eV_per_atom": -0.926, "structure_is_from": "the Materials Project"}, {"formula": "Pd5Al3", "space_group": "Pbam", "share_of_atoms": 0.121, "formation_energy_eV_per_atom": -0.853, "structure_is_from": "the Materials Project"}], "energy_above_that_mixture_meV_per_atom": 65}, "structure": {"cell": {"a": 3.792, "b": 11.701, "c": 7.223}, "sites": [["Pd", "2a", 0, 0, 0], ["Pd", "4d", 0, 0.1169, 0.3814], ["Pd", "4d", 0, 0.3229, 0.5917], ["Pd", "4d", 0, 0.3659, 0.1853], ["Al", "4d", 0, 0.2221, 0.892], ["Si", "2a", 0, 0, 0.6608], ["Si", "2b", 0, 0.5, 0.7473]], "relaxed_in": "r²SCAN", "before_relaxation": {"source": "a calculated one from the Alexandria database", "space_group": "Imm2", "cell": {"a": 3.804, "b": 11.852, "c": 7.295}, "sites": [["Pd", "2a", 0, 0, 0], ["Pd", "4d", 0, 0.1169, 0.385], ["Pd", "4d", 0, 0.3226, 0.5961], ["Pd", "4d", 0, 0.3667, 0.1911], ["Al", "4d", 0, 0.2233, 0.8968], ["Si", "2a", 0, 0, 0.6619], ["Si", "2b", 0, 0.5, 0.7486]]}}, "notes_on_the_results": {"notes": ["No lower state came from starting with parallel spins.", "Its electrons could fill whole bands, but these overlap the next by at least 1.39 eV."]}, "run_times": {"relaxation_and_ground_state": ["The learned potential PET-MAD, first guess at the structure, which DFT may not use (11 atoms): 13 s on 4 vCPUs (AMD EPYC).", "r²SCAN single point, 5 runs (11 atoms): from 12 s (189 k-points, light settings) to 47 s (540 k-points) on 4 vCPUs (AMD EPYC), summing to 1.8 min.", "r²SCAN relaxation (11 atoms, 288 k-points, 5 steps): 13 s on 16 vCPUs (AMD EPYC).", "r²SCAN single point with band energies (11 atoms, 288 k-points, bands at 233 k-points): 18 s on 16 vCPUs (AMD EPYC).", "Together these used 16 vCPU-minutes."]}}